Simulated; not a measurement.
{"formula": "RbTl2VBr6", "space_group": "R-3", "property": "magnetic ground state among collinear orders", "method": {"name": "r²SCAN+U+rVV10 (U = 1 eV on V)", "program": "dft", "known_error": "On oxides and halides with a U in our tests, it told rightly whether a magnet has a net moment or is an antiferromagnet in 158 of 184, missed measured ordered moments by 0.3 μB on average, and gave an order to 10 of 11 that really have none. Its competing phases and elements may have used any of our builds. Put on one zero, their energies agreed within 0.13 meV per atom in nine of ten, but about one magnetic run in fifty ended in another state."}, "notes": ["The moments are spins alone, and a site's is that within a sphere whose radius is about 0.4 of its atom's shortest bond.", "The values with spin–orbit coupling rest on a further run, with no atom moved and the spins started along c. All the others leave it out.", "In our tests on five chlorides and bromides, the gap in r²SCAN with a U was up to 1.5 eV too narrow."], "caution": "Some of these results are doubtful; see the notes after them.", "structure": {"cell": {"a": 8.306, "c": 17.135}, "sites": [["Rb", "3a", 0, 0, 0], ["Tl", "6c", 0, 0, 0.2656], ["V", "3b", 0, 0, 0.5], ["Br", "18f", 0.0331, 0.2666, 0.5853]], "relaxed_in": "r²SCAN+U+rVV10 (U = 1 eV on V)", "starting_structure": "a calculated one from the Alexandria database"}, "values": {"magnetic_order": "ferromagnetic", "kind_of_order_is_decided_in_this_method": false, "net_moment_μB_per_formula_unit": 2.0, "magnetisation_T": 0.068, "site_moments_μB": {"V": 1.85}, "with_spin_orbit": {"sizes_of_spin_moments_μB": {"V": 1.85}, "net_spin_moment_μB_per_formula_unit": 2.0}, "without_it_on_the_same_k_points": {"sizes_of_spin_moments_μB": {"V": 1.85}, "net_spin_moment_μB_per_formula_unit": 2.0}, "list_of_orders": [{"order": "parallel spins", "energy_meV_per_magnetic_atom": 0}, {"order": "spins opposed in 1/3 of the V–V pairs at 7.46 Å", "energy_meV_per_magnetic_atom": 0.2}, {"order": "spins opposed in 2/3 of the V–V pairs at 7.46 Å", "energy_meV_per_magnetic_atom": 0.3}, {"order": "spins opposed in all of the V–V pairs at 7.46 Å", "energy_meV_per_magnetic_atom": 0.6}]}, "ground_state": {"method": "r²SCAN+U+rVV10", "program": "dft", "energy_above_hull_meV_per_atom": 50}, "notes_on_the_results": {"notes": ["By their coarse meshes of k-points, the list's energies can be several meV off.", "The crystal's relaxation moved far from the starting structure.", "The crystal's relaxation began in space group R3 with 10 atoms in the primitive cell, and ended within 0.03 Å of the higher symmetry of space group R-3.", "The magnetic order is undecided, since the lowest states are too close to rank with confidence. One of them has opposed spins and no net moment, and the values are for another. The spins lie 7.5 Å or more apart and hardly couple, so they would be paramagnetic at all but the lowest temperatures.", "This is the lowest state found from nine collinear starts. The list's distances and energies, per V, are from rougher runs with fewer k-points, on the structure relaxed from parallel spins. With the two compared states relaxed and with the full k-points, the best other state lies 0.1 meV per V higher. The gap depends on the order: in r²SCAN+U+rVV10 and on the same k-points, another state, with opposed spins and no net moment, has a gap that is 0.08 eV wider. In the rougher runs, an opposed order at +0.6 meV per V has a gap in r²SCAN+U+rVV10 that is 0.15 eV wider than parallel spins'. The list leaves out the state without moments, which lies at +1923.", "The electrons with a U may settle in several states, and this is the lowest that a search found in this cell."]}}